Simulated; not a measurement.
{"formula": "CoIrSb6", "space_group": "C2/m", "property": "spin–orbit splittings at the band edges", "method": {"name": "r²SCAN with spin–orbit coupling", "program": "dft", "known_error": "In our tests on 11 semiconductors with no atom heavier than tellurium, r²SCAN's split-off energies were typically 5% under the measured ones (in Carrier and Wei, arXiv:cond-mat/0403409), while its gaps are usually too narrow, and its spin splittings have had only one test against measurement (Sakano et al., arXiv:1205.3005)."}, "notes": ["The bands, and so the gap, were made self-consistent with spin–orbit coupling, with no atom moved.", "The crystal has an inversion, which with time reversal keeps every level twofold, so no band's spins are split.", "The remaining notes are on the crystal's structure and ground state.", "r²SCAN puts the magnetic metals Cr, Fe and Co too low in energy beside many of their compounds, so one that has been made can seem unstable, most of all where that element is among its competing phases.", "The ground state's two gaps alone don't show whether spin–orbit coupling has inverted the bands."], "caution": "The crystal's structure or ground state is in some doubt; see the notes after the results.", "structure": {"cell": {"a": 12.962, "b": 9.204, "c": 9.195, "beta": 134.78}, "sites": [["Co", "4e", 0.25, 0.25, 0], ["Ir", "4f", 0.25, 0.25, 0.5], ["Sb", "4i", 0.1526, 0, 0.3112], ["Sb", "4i", 0.1586, 0, 0.9919], ["Sb", "8j", 0.0064, 0.337, 0.6623], ["Sb", "8j", 0.163, 0.3442, 0.1572]], "relaxed_in": "r²SCAN", "starting_structure": "a calculated one from the Alexandria database"}, "values": {"r²SCAN_gap_without_the_coupling_eV": 0.1, "r²SCAN_gap_with_the_coupling_eV": 0.1, "valence_top_at": "Γ", "conduction_bottom_at": "Γ", "valence_spin_splitting_meV": 0, "valence_spin_splitting_coefficient_α_eV_Å": 0, "conduction_spin_splitting_meV": 0, "conduction_spin_splitting_coefficient_α_eV_Å": 0}, "ground_state": {"method": "r²SCAN", "program": "dft", "energy_above_hull_meV_per_atom": 7, "magnetic_order": "none"}, "notes_on_the_results": {"notes": ["Without the coupling, neither edge is a threefold level that lies clear of the other bands, so no split-off energy is given.", "The remaining notes are on the crystal's structure and ground state.", "In r²SCAN, a gap as narrow as this crystal's is often half the real one, or less."]}, "run_times": {"this_property": ["r²SCAN+SOC single point with band energies (16 atoms, 36 k-points, with a search for the band edges over many further k-points): 34 s on 16 vCPUs (Intel Xeon)."]}}